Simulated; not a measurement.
{"series": "Interstitial Be at the dislocations of GaN", "what_changes": "the dislocation", "about": "These values are gathered from the members' own records, and the series may have further members that aren't given here. A pair of members is compared in the methods that have both. The methods disagree on it if two put it in opposite orders, each by more than any stated margin, and it's otherwise too close to tell if one is within that margin. Signs are counted likewise. A percentage is null where the mean size is within the margin. Agreement between methods doesn't show that they're right.", "quantities": [{"quantity": "the binding energy at the best place found, with the Fermi level at mid-gap unless a note says otherwise, in eV (positive for attraction)", "methods_and_checks": ["Plane-wave PAW DFT, on periodic arrays of dislocations 1 to 4 nm apart. r²SCAN relaxed the structures, and the other methods are single points. This kind of calculation missed its small check against measurements. In Si, r²SCAN binds neutral O 44% and neutral B 90% more strongly than measured, and neutral Au 53% more weakly, though measurements average over sites. A weaker check of sites, mostly against images of nitride alloys, passed with 9 of 10: in eight cases in GaN, AlN and diamond (four from one experiment) r²SCAN puts the solute on the observed side of the core, as its size alone would, and in GaN it picks the dislocation that gathers more Al, but not the one that gathers more Mg. Binding energies in other hosts, and the charge levels, are unchecked."], "members": [{"member": "perfect basal screw dislocation (shuffle set)", "note": "Its charge is +2 at the core and +2 in the perfect crystal. Its record lists doubts.", "r²SCAN": 2.24, "HSE06": 2.31, "dielectric-dependent r²SCAN hybrid": 2.62}, {"member": "threading edge (a-type) dislocation (5/7 ring)", "note": "Its charge is 0 at the core and +2 in the perfect crystal. Its Fermi level is 51% of the way up the gap.", "r²SCAN": 4.18, "HSE06": 3.87, "dielectric-dependent r²SCAN hybrid": 4.24}, {"member": "threading edge (a-type) dislocation (8 ring)", "note": "Its charge is 0 at the core and +2 in the perfect crystal. Its record lists doubts.", "r²SCAN": 4.3, "HSE06": 3.96, "dielectric-dependent r²SCAN hybrid": 4.0}, {"member": "threading screw (c-type) dislocation", "note": "Its charge is 0 at the core and +2 in the perfect crystal.", "r²SCAN": 2.98, "HSE06": 2.67, "dielectric-dependent r²SCAN hybrid": 3.06}, {"member": "threading mixed (a+c) dislocation", "note": "Its charge is +2 at the core and +2 in the perfect crystal. Its record lists doubts.", "r²SCAN": 3.57, "HSE06": 3.64, "dielectric-dependent r²SCAN hybrid": 3.9}], "agreement": {"margin": 0.03, "all methods": {"on_each_member's_sign": {"agree": 5, "disagree": 0}, "on_each_pair's_order": {"agree": 9, "disagree": 1}}, "HSE06 against r²SCAN": {"on_each_member's_sign": {"agree": 5, "disagree": 0}, "on_each_pair's_order": {"agree": 10, "disagree": 0}, "mean_difference": -0.164, "mean_absolute_difference_as_percent_of_the_mean_size": 6.4, "mean_absolute_difference_in_changes_between_members_as_percent_of_their_mean_size": 22.6}, "dielectric-dependent r²SCAN hybrid against r²SCAN": {"on_each_member's_sign": {"agree": 5, "disagree": 0}, "on_each_pair's_order": {"agree": 9, "disagree": 1}, "mean_difference": 0.11, "mean_absolute_difference_as_percent_of_the_mean_size": 6.7, "mean_absolute_difference_in_changes_between_members_as_percent_of_their_mean_size": 30.6}}}]}